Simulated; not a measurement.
{"formula": "BiCoO(AsO4)", "space_group": "P-1", "property": "surface energy and band edges", "of": {"face": "(1 0 0)", "termination": "BiO, with O at 0.68 Å beneath it as cut"}, "method": {"name": "r²SCAN+U (U = 2.3 eV on Co) on a slab", "program": "dft", "known_error": "Magnets with a gap are untested, and on ten faces of other crystals ionisation energies were on average 0.8 eV too low in r²SCAN and 0.4 eV off in HSE06, and up to 1.7 and 1.1 too low. No slab in those tests had a U."}, "notes": ["The slab was started in the crystal's magnetic order, and no other was tried at the face.", "The moments are sizes, for each element's outermost atoms, however deep those lie. Each is within a sphere whose radius is about 0.4 of its atom's shortest bond, so a change in that bond at the face changes the value by that alone.", "The cut breaks 4.5 Bi–O (2.27 Å) and 4.5 Co–O (2.12 Å) bonds per nm², for the two new faces together.", "The slab is bare and stoichiometric. A learned potential (PET-OMat) chose its cut and starting positions, from which r²SCAN+U relaxed it, with its middle held. A reconstruction may have been missed.", "The remaining notes are on the crystal's structure and ground state.", "In our tests on oxides, the gap in r²SCAN with a U missed measured ones by 0.5 eV on average, and was about as often too wide as too narrow.", "With spin–orbit coupling a gap in r²SCAN+U is usually too narrow, so it needn't be nearer the real one than the gap without.", "r²SCAN+U can choose the wrong magnetic order, or give one to a crystal that really has none."], "caution": "Some of these results are doubtful; see the notes after them.", "values": {"surface_energy_J_per_m2": 0.47, "ionisation_energy_eV": 5.62, "electron_affinity_eV": 2.3, "gap_at_face_eV": 3.32, "tensile_surface_stress_averaged_over_directions_N_per_m": 0.2, "outer_atoms_move_out_from_slab_middle_A": {"Bi": -0.13, "O": -0.01}, "moment_within_spheres_of_topmost_atoms_μB": {"Co": 2.55}, "their_moment_within_spheres_in_the_crystal_μB": {"Co": 2.6}}, "structure": {"cell": {"a": 5.266, "b": 6.844, "c": 6.865, "alpha": 110.08, "beta": 108.23, "gamma": 96.34}, "sites": [["Bi", "2i", 0.0892, 0.2609, 0.0271], ["Co", "2i", 0.3343, 0.8721, 0.7292], ["As", "2i", 0.3456, 0.3164, 0.6113], ["O", "2i", 0.0855, 0.2782, 0.3713], ["O", "2i", 0.2282, 0.1579, 0.7243], ["O", "2i", 0.2689, 1.0047, 0.0455], ["O", "2i", 0.3673, 0.7445, 0.4237], ["O", "2i", 0.4271, 0.5794, 0.7903]], "relaxed_in": "r²SCAN+U (U = 2.3 eV on Co)", "starting_structure": "a calculated one from the Materials Project", "slab": {"atoms": 160, "thickness_A": 24.3, "surface_cell": {"a": 7.85, "b": 11.24, "gamma": 89.8}}}, "ground_state": {"method": "r²SCAN+U", "program": "dft", "energy_above_hull_meV_per_atom": 0, "magnetic_order": "antiferromagnetic"}, "notes_on_the_results": {"notes": ["A calculation of the band edges in HSE06 failed.", "In the slab's middle, the orbitals that have a U started from the crystal's own filling. Near its faces they went on from a thinner slab's, which had started from that too. The free atoms were slightly shaken. Some or all of the outer Co ions ended in another filling than the crystal's. The outer ions' other fillings weren't searched, and one may lie lower.", "The values leave out spin–orbit coupling, which takes the crystal's gap from 3.32 to 3.09 eV, and can move both band edges.", "The remaining notes are on the crystal's structure and ground state.", "The ground state's band edges weren't searched for again with spin–orbit coupling, so its gap with that may be too wide."]}, "run_times": {"this_property": ["The learned potential PET-OMat, first guess at the structure, which DFT may not use (32 atoms): 12 s on 4 vCPUs (AMD EPYC).", "The learned potential PET-OMat, screening and relaxations of candidate slabs, 4 runs: from 2.1 min (at most 96 atoms, 1 face) to 9.1 min (at most 96 atoms, 10 faces) on 16 vCPUs (AMD EPYC), summing to 22 min.", "r²SCAN+U relaxation in a fixed cell, 9 runs (spin-polarised): from 95 s (32 atoms, 30 k-points, 6 steps) to 15 min (160 atoms, 6 k-points, cell with vacuum, 6 steps) on 16 vCPUs (AMD EPYC), summing to 51 min.", "r²SCAN+U single point, 11 runs (spin-polarised): from 19 s (32 atoms, 32 k-points) to 5.6 min (160 atoms, 6 k-points, cell with vacuum) on 16 vCPUs (AMD EPYC), summing to 16 min.", "r²SCAN+U single point with band energies, 4 runs (spin-polarised): from 11 s (32 atoms, 16 k-points, bands at 1 k-point) to 24 min (160 atoms, 6 k-points, bands at 17 k-points, cell with vacuum) on 16 vCPUs, summing to 30 min.", "HSE06 single point with band energies (32 atoms, 16 k-points, bands at 5 k-points, spin-polarised): 1.8 min on 16 vCPUs (AMD EPYC).", "HSE06 single point, unfinished (96 atoms, 4 k-points, spin-polarised, cell with vacuum): 5.0 h on 32 vCPUs (AMD EPYC).", "HSE06 single point (64 atoms, 3 k-points, spin-polarised, cell with vacuum): 2.8 h on 16 vCPUs (AMD EPYC).", "Together these used 237 vCPU-hours.", "These runs were for 4 cuts of its faces together."]}}